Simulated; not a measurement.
{"series": "Dopants on 11.1% of the Ga sites of InGaZnO₄ (1.4×10²¹ cm⁻³)", "what_changes": "the dopant", "about": "These values are gathered from the members' own records, and the series may have further members that aren't given here. A pair of members is compared in the methods that have both. The methods disagree on it if two put it in opposite orders, each by more than any stated margin, and it's otherwise too close to tell if one is within that margin. Signs are counted likewise. A percentage is null where the mean size is within the margin. Agreement between methods doesn't show that they're right.", "quantities": [{"quantity": "free electrons for each dopant, with holes negative", "methods_and_checks": ["Plane-wave PAW calculations in VASP 6.6.1 (our patched build) of ordered supercells with the undoped lattice, on r²SCAN's structures (with rVV10 in a layered host), with no spin–orbit coupling. Our own script unfolds their bands onto the host's."], "members": [{"member": "B", "note": "Another site or form lies close, and the other methods might prefer it. In HSE06, r²SCAN, TASK and LAK a band edge isn't well defined.", "HSE06": 0.0, "r²SCAN": 0.0, "LAK": 0.0}, {"member": "Al", "HSE06": 0.0, "r²SCAN": 0.0, "LAK": 0.0}, {"member": "Si", "HSE06": 1.0, "r²SCAN": 1.0, "LAK": 1.0}, {"member": "P", "note": "Another site or form lies close, and the other methods might prefer it.", "HSE06": 2.0, "r²SCAN": 2.0, "LAK": 2.0}, {"member": "Sc", "HSE06": 0.0, "r²SCAN": 0.0, "LAK": 0.0}, {"member": "Ti", "note": "In TASK its own states pin the Fermi level, so its carriers are a rough estimate, which is very sensitive to its bonds and the k-mesh. In LAK it mixes so much with the band that its mass is rough.", "HSE06": 1.0, "r²SCAN": 1.0, "LAK": 1.0}, {"member": "V", "note": "Another site or form lies close, and the other methods might prefer it. In HSE06, r²SCAN, TASK and LAK it has a moment. In HSE06, TASK and LAK other states lie between the host's edges, so the cell's own gap is narrower.", "HSE06": 0.0, "r²SCAN": 0.0, "LAK": 0.0}, {"member": "Cr", "note": "In HSE06, r²SCAN, TASK and LAK it has a moment. In HSE06 a band edge isn't well defined. In r²SCAN, TASK and LAK other states lie between the host's edges, so the cell's own gap is narrower.", "HSE06": 0.0, "r²SCAN": 0.0, "LAK": 0.0}, {"member": "Mn", "note": "In HSE06, r²SCAN, TASK and LAK it has a moment. In r²SCAN and LAK a band edge isn't well defined. In HSE06 and TASK other states lie between the host's edges, so the cell's own gap is narrower.", "HSE06": 0.0, "r²SCAN": 0.0, "LAK": 0.0}, {"member": "Ge", "HSE06": 1.0, "r²SCAN": 1.0, "LAK": 1.0}, {"member": "As", "note": "Another site or form lies close, and the other methods might prefer it. In HSE06, r²SCAN, TASK and LAK a band edge isn't well defined.", "HSE06": 0.0, "r²SCAN": 0.0, "LAK": 0.0}, {"member": "Se", "note": "Another site or form lies close, and the other methods might prefer it. In HSE06, r²SCAN, TASK and LAK it has a moment. In HSE06, r²SCAN, TASK and LAK other states lie between the host's edges, so the cell's own gap is narrower.", "HSE06": 0.0, "r²SCAN": 0.0, "LAK": 0.0}, {"member": "Y", "HSE06": 0.0, "r²SCAN": 0.0, "LAK": 0.0}, {"member": "Zr", "HSE06": 1.0, "r²SCAN": 1.0, "LAK": 1.0}, {"member": "Nb", "note": "Another site or form lies close, and the other methods might prefer it. In HSE06, r²SCAN, TASK and LAK it has a moment.", "HSE06": 1.0, "r²SCAN": 1.0, "LAK": 1.0}, {"member": "Sn", "HSE06": 1.0, "r²SCAN": 1.0, "LAK": 1.0}, {"member": "Sb", "note": "Another site or form lies close, and the other methods might prefer it. In HSE06, r²SCAN, TASK and LAK a band edge isn't well defined.", "HSE06": 0.0, "r²SCAN": 0.0, "LAK": 0.0}, {"member": "Te", "note": "Another site or form lies close, and the other methods might prefer it. In HSE06, r²SCAN, TASK and LAK it has a moment. In HSE06, r²SCAN, TASK and LAK a band edge isn't well defined.", "HSE06": 0.0, "r²SCAN": 0.0, "LAK": 0.0}, {"member": "La", "HSE06": 0.0, "r²SCAN": 0.0, "LAK": 0.0}, {"member": "Ce", "note": "In HSE06, r²SCAN, TASK and LAK it has a moment. In r²SCAN, TASK and LAK its own states pin the Fermi level, so its carriers are a rough estimate, which is very sensitive to its bonds and the k-mesh. In HSE06 a band edge isn't well defined.", "HSE06": 0.0, "r²SCAN": 0.26, "LAK": 0.2}, {"member": "Lu", "HSE06": 0.0, "r²SCAN": 0.0, "LAK": 0.0}, {"member": "Hf", "HSE06": 1.0, "r²SCAN": 1.0, "LAK": 1.0}, {"member": "Ta", "note": "Another site or form lies close, and the other methods might prefer it.", "HSE06": 2.0, "r²SCAN": 2.0, "LAK": 2.0}, {"member": "W", "note": "Another site or form lies close, and the other methods might prefer it. In HSE06, r²SCAN, TASK and LAK it has a moment. In TASK it mixes so much with the band that its mass is rough.", "HSE06": 1.0, "r²SCAN": 1.0, "LAK": 1.0}, {"member": "Re", "note": "Another site or form lies close, and the other methods might prefer it. In HSE06, r²SCAN, TASK and LAK it has a moment. In r²SCAN and LAK a band edge isn't well defined. In HSE06 and TASK other states lie between the host's edges, so the cell's own gap is narrower.", "HSE06": 0.0, "r²SCAN": 0.0, "LAK": 0.0}, {"member": "Tl", "HSE06": 0.0, "r²SCAN": 0.0, "LAK": 0.0}, {"member": "Pb", "note": "In HSE06, r²SCAN, TASK and LAK it has a moment. In r²SCAN and LAK its carriers are neither clearly free nor clearly bound. In HSE06, r²SCAN, TASK and LAK a band edge isn't well defined.", "HSE06": 0.0}]}, {"quantity": "the gap between the cell's own filled and empty bands, at the undoped lattice, in eV", "methods_and_checks": ["Plane-wave PAW calculations in VASP 6.6.1 (our patched build) of ordered supercells with the undoped lattice, on r²SCAN's structures (with rVV10 in a layered host), with no spin–orbit coupling. Our own script unfolds their bands onto the host's. It's over the k-points that were run, and counts the dopant's own bands. It's negative where they overlap, and isn't given where the carriers are clearly free or a band is partly filled. "], "members": [{"member": "B", "note": "Another site or form lies close, and the other methods might prefer it. In HSE06, r²SCAN, TASK and LAK a band edge isn't well defined.", "HSE06": 2.626, "r²SCAN": 1.421, "TASK": 2.273, "LAK": 1.628}, {"member": "Al", "HSE06": 3.041, "r²SCAN": 1.801, "TASK": 2.733, "LAK": 2.03}, {"member": "P", "note": "Another site or form lies close, and the other methods might prefer it."}, {"member": "Sc", "HSE06": 3.118, "r²SCAN": 1.877, "TASK": 2.805, "LAK": 2.105}, {"member": "Ti", "note": "In TASK its own states pin the Fermi level, so its carriers are a rough estimate, which is very sensitive to its bonds and the k-mesh. In LAK it mixes so much with the band that its mass is rough."}, {"member": "V", "note": "Another site or form lies close, and the other methods might prefer it. In HSE06, r²SCAN, TASK and LAK it has a moment. In HSE06, TASK and LAK other states lie between the host's edges, so the cell's own gap is narrower.", "HSE06": 1.539, "r²SCAN": -0.012, "TASK": 0.582, "LAK": 0.196}, {"member": "Cr", "note": "In HSE06, r²SCAN, TASK and LAK it has a moment. In HSE06 a band edge isn't well defined. In r²SCAN, TASK and LAK other states lie between the host's edges, so the cell's own gap is narrower.", "HSE06": 2.482, "r²SCAN": 0.881, "TASK": 1.235, "LAK": 1.313}, {"member": "Mn", "note": "In HSE06, r²SCAN, TASK and LAK it has a moment. In r²SCAN and LAK a band edge isn't well defined. In HSE06 and TASK other states lie between the host's edges, so the cell's own gap is narrower.", "HSE06": 3.014, "r²SCAN": 1.612, "TASK": 1.926, "LAK": 1.912}, {"member": "As", "note": "Another site or form lies close, and the other methods might prefer it. In HSE06, r²SCAN, TASK and LAK a band edge isn't well defined.", "HSE06": 1.799, "r²SCAN": 1.134, "TASK": 1.733, "LAK": 1.234}, {"member": "Se", "note": "Another site or form lies close, and the other methods might prefer it. In HSE06, r²SCAN, TASK and LAK it has a moment. In HSE06, r²SCAN, TASK and LAK other states lie between the host's edges, so the cell's own gap is narrower.", "HSE06": 1.99, "r²SCAN": 1.081, "TASK": 1.135, "LAK": 1.358}, {"member": "Y", "HSE06": 3.099, "r²SCAN": 1.862, "TASK": 2.791, "LAK": 2.094}, {"member": "Nb", "note": "Another site or form lies close, and the other methods might prefer it. In HSE06, r²SCAN, TASK and LAK it has a moment."}, {"member": "Sb", "note": "Another site or form lies close, and the other methods might prefer it. In HSE06, r²SCAN, TASK and LAK a band edge isn't well defined.", "HSE06": 1.478, "r²SCAN": 0.956, "TASK": 1.387, "LAK": 1.032}, {"member": "Te", "note": "Another site or form lies close, and the other methods might prefer it. In HSE06, r²SCAN, TASK and LAK it has a moment. In HSE06, r²SCAN, TASK and LAK a band edge isn't well defined.", "HSE06": 1.343, "r²SCAN": 0.594, "TASK": 1.147, "LAK": 0.873}, {"member": "La", "HSE06": 3.101, "r²SCAN": 1.876, "TASK": 2.795, "LAK": 2.113}, {"member": "Ce", "note": "In HSE06, r²SCAN, TASK and LAK it has a moment. In r²SCAN, TASK and LAK its own states pin the Fermi level, so its carriers are a rough estimate, which is very sensitive to its bonds and the k-mesh. In HSE06 a band edge isn't well defined.", "HSE06": 0.203}, {"member": "Lu", "HSE06": 3.094, "r²SCAN": 1.851, "TASK": 2.779, "LAK": 2.081}, {"member": "Ta", "note": "Another site or form lies close, and the other methods might prefer it."}, {"member": "W", "note": "Another site or form lies close, and the other methods might prefer it. In HSE06, r²SCAN, TASK and LAK it has a moment. In TASK it mixes so much with the band that its mass is rough."}, {"member": "Re", "note": "Another site or form lies close, and the other methods might prefer it. In HSE06, r²SCAN, TASK and LAK it has a moment. In r²SCAN and LAK a band edge isn't well defined. In HSE06 and TASK other states lie between the host's edges, so the cell's own gap is narrower.", "HSE06": 1.227, "r²SCAN": 0.23, "TASK": 1.224, "LAK": 0.611}, {"member": "Tl", "HSE06": 2.794, "r²SCAN": 1.556, "TASK": 2.349, "LAK": 1.774}, {"member": "Pb", "note": "In HSE06, r²SCAN, TASK and LAK it has a moment. In r²SCAN and LAK its carriers are neither clearly free nor clearly bound. In HSE06, r²SCAN, TASK and LAK a band edge isn't well defined.", "HSE06": 0.41, "r²SCAN": -0.293, "TASK": 0.203, "LAK": -0.035}], "agreement": {"margin": 0.01, "all methods": {"on_each_member's_sign": {"agree": 14, "disagree": 2}, "on_each_pair's_order": {"agree": 103, "disagree": 13, "too_close_to_tell": 4}}, "r²SCAN against HSE06": {"on_each_member's_sign": {"agree": 14, "disagree": 2}, "on_each_pair's_order": {"agree": 109, "disagree": 7, "too_close_to_tell": 4}, "mean_difference": -1.11, "mean_absolute_difference_as_percent_of_the_mean_size": 49.0, "mean_absolute_difference_in_changes_between_members_as_percent_of_their_mean_size": 36.9}, "TASK against HSE06": {"on_each_member's_sign": {"agree": 16, "disagree": 0}, "on_each_pair's_order": {"agree": 104, "disagree": 12, "too_close_to_tell": 4}, "mean_difference": -0.441, "mean_absolute_difference_as_percent_of_the_mean_size": 19.5, "mean_absolute_difference_in_changes_between_members_as_percent_of_their_mean_size": 41.8}, "LAK against HSE06": {"on_each_member's_sign": {"agree": 15, "disagree": 1}, "on_each_pair's_order": {"agree": 112, "disagree": 4, "too_close_to_tell": 4}, "mean_difference": -0.865, "mean_absolute_difference_as_percent_of_the_mean_size": 38.3, "mean_absolute_difference_in_changes_between_members_as_percent_of_their_mean_size": 32.8}}}, {"quantity": "the change in the gap between the host's band edges, at the undoped lattice, in eV", "methods_and_checks": ["Plane-wave PAW calculations in VASP 6.6.1 (our patched build) of ordered supercells with the undoped lattice, on r²SCAN's structures (with rVV10 in a layered host), with no spin–orbit coupling. Our own script unfolds their bands onto the host's. None of these functionals has the carriers' dynamical screening, which narrows a real doped crystal's gap, and only the hybrid has part of their exchange. The gap's narrowing by carriers missed our check: for Si in β-Ga₂O₃ and Zn in GaAs, HSE06 gave only about 12% of that inferred from measurements, and the meta-GGAs about 5%. For 11 isovalent dopants in tetrahedral hosts and In₂O₃, HSE06's change of gap, with the lattice free, always had the measured sign, and a median error of 0.02 eV, or 18% (15 to 34% in the meta-GGAs). It missed our check on the differences between one host's dopants. The array's shape matters. For 147 dopants in two shapes of cell, scaled to one concentration, r²SCAN's change of gap differed by a median of 0.012 eV (28% of it), and for one in ten by over 0.04 eV, or more than its own size. The edges are the host's own, at 0.33 of the way from Γ to Z and at Γ, and each is the mean of any states that the dopant splits, at one k-point of the cell. Its own states, a split-off one or another valley may lie further into the gap."], "members": [{"member": "B", "note": "Another site or form lies close, and the other methods might prefer it. In HSE06, r²SCAN, TASK and LAK a band edge isn't well defined."}, {"member": "Al", "HSE06": 0.047, "r²SCAN": 0.053, "TASK": 0.062, "LAK": 0.05}, {"member": "Si", "HSE06": -0.131, "r²SCAN": 0.005, "TASK": -0.02, "LAK": 0.015}, {"member": "P", "note": "Another site or form lies close, and the other methods might prefer it.", "HSE06": -0.304, "r²SCAN": -0.084, "TASK": -0.15, "LAK": -0.069}, {"member": "Sc", "HSE06": 0.124, "r²SCAN": 0.128, "TASK": 0.134, "LAK": 0.124}, {"member": "Ti", "note": "In TASK its own states pin the Fermi level, so its carriers are a rough estimate, which is very sensitive to its bonds and the k-mesh. In LAK it mixes so much with the band that its mass is rough.", "HSE06": 0.008, "r²SCAN": 0.146, "TASK": 0.117, "LAK": 0.155}, {"member": "V", "note": "Another site or form lies close, and the other methods might prefer it. In HSE06, r²SCAN, TASK and LAK it has a moment. In HSE06, TASK and LAK other states lie between the host's edges, so the cell's own gap is narrower.", "HSE06": 0.082, "r²SCAN": 0.084, "TASK": 0.082, "LAK": 0.074}, {"member": "Cr", "note": "In HSE06, r²SCAN, TASK and LAK it has a moment. In HSE06 a band edge isn't well defined. In r²SCAN, TASK and LAK other states lie between the host's edges, so the cell's own gap is narrower.", "r²SCAN": 0.149, "TASK": 0.157, "LAK": 0.153}, {"member": "Mn", "note": "In HSE06, r²SCAN, TASK and LAK it has a moment. In r²SCAN and LAK a band edge isn't well defined. In HSE06 and TASK other states lie between the host's edges, so the cell's own gap is narrower.", "HSE06": 0.079, "TASK": 0.08}, {"member": "Ge", "HSE06": -0.211, "r²SCAN": -0.08, "TASK": -0.126, "LAK": -0.066}, {"member": "As", "note": "Another site or form lies close, and the other methods might prefer it. In HSE06, r²SCAN, TASK and LAK a band edge isn't well defined."}, {"member": "Se", "note": "Another site or form lies close, and the other methods might prefer it. In HSE06, r²SCAN, TASK and LAK it has a moment. In HSE06, r²SCAN, TASK and LAK other states lie between the host's edges, so the cell's own gap is narrower.", "HSE06": 0.358, "r²SCAN": 0.394, "TASK": 0.349, "LAK": 0.384}, {"member": "Y", "HSE06": 0.104, "r²SCAN": 0.114, "TASK": 0.12, "LAK": 0.113}, {"member": "Zr", "HSE06": -0.028, "r²SCAN": 0.114, "TASK": 0.086, "LAK": 0.129}, {"member": "Nb", "note": "Another site or form lies close, and the other methods might prefer it. In HSE06, r²SCAN, TASK and LAK it has a moment.", "HSE06": -0.026, "r²SCAN": 0.11, "TASK": 0.077, "LAK": 0.125}, {"member": "Sn", "HSE06": -0.288, "r²SCAN": -0.147, "TASK": -0.228, "LAK": -0.128}, {"member": "Sb", "note": "Another site or form lies close, and the other methods might prefer it. In HSE06, r²SCAN, TASK and LAK a band edge isn't well defined."}, {"member": "Te", "note": "Another site or form lies close, and the other methods might prefer it. In HSE06, r²SCAN, TASK and LAK it has a moment. In HSE06, r²SCAN, TASK and LAK a band edge isn't well defined."}, {"member": "La", "HSE06": 0.11, "r²SCAN": 0.13, "TASK": 0.126, "LAK": 0.134}, {"member": "Ce", "note": "In HSE06, r²SCAN, TASK and LAK it has a moment. In r²SCAN, TASK and LAK its own states pin the Fermi level, so its carriers are a rough estimate, which is very sensitive to its bonds and the k-mesh. In HSE06 a band edge isn't well defined.", "r²SCAN": 0.109, "TASK": 0.072, "LAK": 0.113}, {"member": "Lu", "HSE06": 0.1, "r²SCAN": 0.103, "TASK": 0.108, "LAK": 0.1}, {"member": "Hf", "HSE06": -0.041, "r²SCAN": 0.094, "TASK": 0.066, "LAK": 0.107}, {"member": "Ta", "note": "Another site or form lies close, and the other methods might prefer it.", "HSE06": -0.137, "r²SCAN": 0.075, "TASK": 0.023, "LAK": 0.098}, {"member": "W", "note": "Another site or form lies close, and the other methods might prefer it. In HSE06, r²SCAN, TASK and LAK it has a moment. In TASK it mixes so much with the band that its mass is rough.", "HSE06": -0.064, "r²SCAN": 0.075, "TASK": 0.043, "LAK": 0.089}, {"member": "Re", "note": "Another site or form lies close, and the other methods might prefer it. In HSE06, r²SCAN, TASK and LAK it has a moment. In r²SCAN and LAK a band edge isn't well defined. In HSE06 and TASK other states lie between the host's edges, so the cell's own gap is narrower.", "HSE06": 0.183, "TASK": 0.161}, {"member": "Tl", "HSE06": -0.199, "r²SCAN": -0.191, "TASK": -0.321, "LAK": -0.206}, {"member": "Pb", "note": "In HSE06, r²SCAN, TASK and LAK it has a moment. In r²SCAN and LAK its carriers are neither clearly free nor clearly bound. In HSE06, r²SCAN, TASK and LAK a band edge isn't well defined."}], "agreement": {"margin": 0.01, "all methods": {"on_each_member's_sign": {"agree": 15, "disagree": 6, "too_close_to_tell": 1}, "on_each_pair's_order": {"agree": 175, "disagree": 26, "too_close_to_tell": 26}}, "HSE06 against TASK": {"on_each_member's_sign": {"agree": 14, "disagree": 5, "too_close_to_tell": 1}, "on_each_pair's_order": {"agree": 166, "disagree": 9, "too_close_to_tell": 15}, "mean_difference": -0.0511, "mean_absolute_difference_as_percent_of_the_mean_size": 53.6, "mean_absolute_difference_in_changes_between_members_as_percent_of_their_mean_size": 50.5}, "r²SCAN against TASK": {"on_each_member's_sign": {"agree": 19, "disagree": 0, "too_close_to_tell": 1}, "on_each_pair's_order": {"agree": 160, "disagree": 4, "too_close_to_tell": 26}, "mean_difference": 0.0302, "mean_absolute_difference_as_percent_of_the_mean_size": 27.2, "mean_absolute_difference_in_changes_between_members_as_percent_of_their_mean_size": 24.2}, "LAK against TASK": {"on_each_member's_sign": {"agree": 19, "disagree": 1}, "on_each_pair's_order": {"agree": 154, "disagree": 11, "too_close_to_tell": 25}, "mean_difference": 0.0359, "mean_absolute_difference_as_percent_of_the_mean_size": 33.0, "mean_absolute_difference_in_changes_between_members_as_percent_of_their_mean_size": 27.6}}}, {"quantity": "the change in the gap once the lattice is free, in eV", "methods_and_checks": ["Plane-wave PAW calculations in VASP 6.6.1 (our patched build) of ordered supercells with the undoped lattice, on r²SCAN's structures (with rVV10 in a layered host), with no spin–orbit coupling. Our own script unfolds their bands onto the host's. None of these functionals has the carriers' dynamical screening, which narrows a real doped crystal's gap, and only the hybrid has part of their exchange. The gap's narrowing by carriers missed our check: for Si in β-Ga₂O₃ and Zn in GaAs, HSE06 gave only about 12% of that inferred from measurements, and the meta-GGAs about 5%. For 11 isovalent dopants in tetrahedral hosts and In₂O₃, HSE06's change of gap, with the lattice free, always had the measured sign, and a median error of 0.02 eV, or 18% (15 to 34% in the meta-GGAs). It missed our check on the differences between one host's dopants. The array's shape matters. For 147 dopants in two shapes of cell, scaled to one concentration, r²SCAN's change of gap differed by a median of 0.012 eV (28% of it), and for one in ten by over 0.04 eV, or more than its own size. The edges are the host's own, at 0.33 of the way from Γ to Z and at Γ, and each is the mean of any states that the dopant splits, at one k-point of the cell. Its own states, a split-off one or another valley may lie further into the gap. To that is added the undoped host's change of gap, in r²SCAN, under the strain that would free the doped cell."], "members": [{"member": "B", "note": "Another site or form lies close, and the other methods might prefer it. In HSE06, r²SCAN, TASK and LAK a band edge isn't well defined."}, {"member": "Al", "HSE06": 0.064, "r²SCAN": 0.07, "TASK": 0.079, "LAK": 0.067}, {"member": "Si", "HSE06": -0.119, "r²SCAN": 0.017, "TASK": -0.008, "LAK": 0.027}, {"member": "P", "note": "Another site or form lies close, and the other methods might prefer it.", "HSE06": -0.309, "r²SCAN": -0.089, "TASK": -0.155, "LAK": -0.074}, {"member": "Sc", "HSE06": 0.091, "r²SCAN": 0.095, "TASK": 0.1, "LAK": 0.091}, {"member": "Ti", "note": "In TASK its own states pin the Fermi level, so its carriers are a rough estimate, which is very sensitive to its bonds and the k-mesh. In LAK it mixes so much with the band that its mass is rough.", "HSE06": -0.026, "r²SCAN": 0.112, "TASK": 0.083, "LAK": 0.121}, {"member": "V", "note": "Another site or form lies close, and the other methods might prefer it. In HSE06, r²SCAN, TASK and LAK it has a moment. In HSE06, TASK and LAK other states lie between the host's edges, so the cell's own gap is narrower.", "HSE06": 0.069, "r²SCAN": 0.071, "TASK": 0.069, "LAK": 0.061}, {"member": "Cr", "note": "In HSE06, r²SCAN, TASK and LAK it has a moment. In HSE06 a band edge isn't well defined. In r²SCAN, TASK and LAK other states lie between the host's edges, so the cell's own gap is narrower.", "r²SCAN": 0.146, "TASK": 0.154, "LAK": 0.15}, {"member": "Mn", "note": "In HSE06, r²SCAN, TASK and LAK it has a moment. In r²SCAN and LAK a band edge isn't well defined. In HSE06 and TASK other states lie between the host's edges, so the cell's own gap is narrower.", "HSE06": 0.083, "TASK": 0.084}, {"member": "Ge", "HSE06": -0.226, "r²SCAN": -0.095, "TASK": -0.141, "LAK": -0.08}, {"member": "As", "note": "Another site or form lies close, and the other methods might prefer it. In HSE06, r²SCAN, TASK and LAK a band edge isn't well defined."}, {"member": "Se", "note": "Another site or form lies close, and the other methods might prefer it. In HSE06, r²SCAN, TASK and LAK it has a moment. In HSE06, r²SCAN, TASK and LAK other states lie between the host's edges, so the cell's own gap is narrower.", "HSE06": 0.327, "r²SCAN": 0.364, "TASK": 0.318, "LAK": 0.353}, {"member": "Y", "HSE06": 0.034, "r²SCAN": 0.044, "TASK": 0.05, "LAK": 0.044}, {"member": "Zr", "HSE06": -0.1, "r²SCAN": 0.041, "TASK": 0.013, "LAK": 0.056}, {"member": "Nb", "note": "Another site or form lies close, and the other methods might prefer it. In HSE06, r²SCAN, TASK and LAK it has a moment.", "HSE06": -0.088, "r²SCAN": 0.048, "TASK": 0.016, "LAK": 0.064}, {"member": "Sn", "HSE06": -0.348, "r²SCAN": -0.207, "TASK": -0.287, "LAK": -0.188}, {"member": "Sb", "note": "Another site or form lies close, and the other methods might prefer it. In HSE06, r²SCAN, TASK and LAK a band edge isn't well defined."}, {"member": "Te", "note": "Another site or form lies close, and the other methods might prefer it. In HSE06, r²SCAN, TASK and LAK it has a moment. In HSE06, r²SCAN, TASK and LAK a band edge isn't well defined."}, {"member": "La", "HSE06": 0.009, "r²SCAN": 0.028, "TASK": 0.025, "LAK": 0.032}, {"member": "Ce", "note": "In HSE06, r²SCAN, TASK and LAK it has a moment. In r²SCAN, TASK and LAK its own states pin the Fermi level, so its carriers are a rough estimate, which is very sensitive to its bonds and the k-mesh. In HSE06 a band edge isn't well defined.", "r²SCAN": 0.014, "TASK": -0.022, "LAK": 0.019}, {"member": "Lu", "HSE06": 0.045, "r²SCAN": 0.048, "TASK": 0.054, "LAK": 0.046}, {"member": "Hf", "HSE06": -0.107, "r²SCAN": 0.028, "TASK": 0.0, "LAK": 0.041}, {"member": "Ta", "note": "Another site or form lies close, and the other methods might prefer it.", "HSE06": -0.219, "r²SCAN": -0.008, "TASK": -0.06, "LAK": 0.015}, {"member": "W", "note": "Another site or form lies close, and the other methods might prefer it. In HSE06, r²SCAN, TASK and LAK it has a moment. In TASK it mixes so much with the band that its mass is rough.", "HSE06": -0.123, "r²SCAN": 0.016, "TASK": -0.016, "LAK": 0.03}, {"member": "Re", "note": "Another site or form lies close, and the other methods might prefer it. In HSE06, r²SCAN, TASK and LAK it has a moment. In r²SCAN and LAK a band edge isn't well defined. In HSE06 and TASK other states lie between the host's edges, so the cell's own gap is narrower.", "HSE06": 0.15, "TASK": 0.128}, {"member": "Tl", "HSE06": -0.257, "r²SCAN": -0.25, "TASK": -0.38, "LAK": -0.265}, {"member": "Pb", "note": "In HSE06, r²SCAN, TASK and LAK it has a moment. In r²SCAN and LAK its carriers are neither clearly free nor clearly bound. In HSE06, r²SCAN, TASK and LAK a band edge isn't well defined."}], "agreement": {"margin": 0.01, "all methods": {"on_each_member's_sign": {"agree": 13, "disagree": 8, "too_close_to_tell": 1}, "on_each_pair's_order": {"agree": 191, "disagree": 13, "too_close_to_tell": 23}}, "HSE06 against TASK": {"on_each_member's_sign": {"agree": 14, "disagree": 3, "too_close_to_tell": 3}, "on_each_pair's_order": {"agree": 172, "disagree": 6, "too_close_to_tell": 12}, "mean_difference": -0.0511, "mean_absolute_difference_as_percent_of_the_mean_size": 64.4, "mean_absolute_difference_in_changes_between_members_as_percent_of_their_mean_size": 49.6}, "r²SCAN against TASK": {"on_each_member's_sign": {"agree": 15, "disagree": 2, "too_close_to_tell": 3}, "on_each_pair's_order": {"agree": 173, "disagree": 2, "too_close_to_tell": 15}, "mean_difference": 0.0301, "mean_absolute_difference_as_percent_of_the_mean_size": 33.0, "mean_absolute_difference_in_changes_between_members_as_percent_of_their_mean_size": 23.5}, "LAK against TASK": {"on_each_member's_sign": {"agree": 15, "disagree": 3, "too_close_to_tell": 2}, "on_each_pair's_order": {"agree": 165, "disagree": 5, "too_close_to_tell": 20}, "mean_difference": 0.0359, "mean_absolute_difference_as_percent_of_the_mean_size": 40.0, "mean_absolute_difference_in_changes_between_members_as_percent_of_their_mean_size": 26.7}}}, {"quantity": "the lattice's mean linear strain over the dopants' density, in Å³", "methods_and_checks": [{"for": ["B", "Al", "Si", "P", "Sc", "Ti", "V", "Cr", "Mn", "Ge", "As", "Se", "Y", "Zr", "Nb", "Sn", "Sb", "Te", "La", "Lu", "Hf", "Ta", "W", "Re", "Tl", "Pb"], "about": "r²SCAN in VASP 6.6.1 (our patched build): the stress of an ordered supercell, relaxed at the undoped lattice, over the host's stiffness. Against measured lattices, for 17 dopants in Si, Ge, diamond, GaAs, GaSb and two oxides, the median error in the strain over the dopants' density was 0.25 Å³, or 9%, with every sign right, which passed our check. In those oxides, Nb's in SrTiO₃ was 1% too large, and Sn's in In₂O₃ 37% too small. It has no layered host."}, {"for": ["Ce"], "about": "r²SCAN in VASP 6.6.1 (our patched build): the stress of an ordered supercell, relaxed at the undoped lattice, over the host's stiffness. Against measured lattices, for 17 dopants in Si, Ge, diamond, GaAs, GaSb and two oxides, the median error in the strain over the dopants' density was 0.25 Å³, or 9%, with every sign right, which passed our check. In those oxides, Nb's in SrTiO₃ was 1% too large, and Sn's in In₂O₃ 37% too small. It has no layered host. "}], "members": [{"member": "B", "note": "Another site or form lies close, and the other methods might prefer it. In HSE06, r²SCAN, TASK and LAK a band edge isn't well defined.", "r²SCAN": -3.54}, {"member": "Al", "r²SCAN": -1.21}, {"member": "Si", "r²SCAN": -0.53}, {"member": "P", "note": "Another site or form lies close, and the other methods might prefer it.", "r²SCAN": 1.31}, {"member": "Sc", "r²SCAN": 2.08}, {"member": "Ti", "note": "In TASK its own states pin the Fermi level, so its carriers are a rough estimate, which is very sensitive to its bonds and the k-mesh. In LAK it mixes so much with the band that its mass is rough.", "r²SCAN": 2.23}, {"member": "V", "note": "Another site or form lies close, and the other methods might prefer it. In HSE06, r²SCAN, TASK and LAK it has a moment. In HSE06, TASK and LAK other states lie between the host's edges, so the cell's own gap is narrower.", "r²SCAN": 0.78}, {"member": "Cr", "note": "In HSE06, r²SCAN, TASK and LAK it has a moment. In HSE06 a band edge isn't well defined. In r²SCAN, TASK and LAK other states lie between the host's edges, so the cell's own gap is narrower.", "r²SCAN": 0.36}, {"member": "Mn", "note": "In HSE06, r²SCAN, TASK and LAK it has a moment. In r²SCAN and LAK a band edge isn't well defined. In HSE06 and TASK other states lie between the host's edges, so the cell's own gap is narrower.", "r²SCAN": 0.24}, {"member": "Ge", "r²SCAN": 1.22}, {"member": "As", "note": "Another site or form lies close, and the other methods might prefer it. In HSE06, r²SCAN, TASK and LAK a band edge isn't well defined.", "r²SCAN": 2.55}, {"member": "Se", "note": "Another site or form lies close, and the other methods might prefer it. In HSE06, r²SCAN, TASK and LAK it has a moment. In HSE06, r²SCAN, TASK and LAK other states lie between the host's edges, so the cell's own gap is narrower.", "r²SCAN": 2.85}, {"member": "Y", "r²SCAN": 4.44}, {"member": "Zr", "r²SCAN": 4.68}, {"member": "Nb", "note": "Another site or form lies close, and the other methods might prefer it. In HSE06, r²SCAN, TASK and LAK it has a moment.", "r²SCAN": 4.04}, {"member": "Sn", "r²SCAN": 4.06}, {"member": "Sb", "note": "Another site or form lies close, and the other methods might prefer it. In HSE06, r²SCAN, TASK and LAK a band edge isn't well defined.", "r²SCAN": 4.71}, {"member": "Te", "note": "Another site or form lies close, and the other methods might prefer it. In HSE06, r²SCAN, TASK and LAK it has a moment. In HSE06, r²SCAN, TASK and LAK a band edge isn't well defined.", "r²SCAN": 4.75}, {"member": "La", "r²SCAN": 6.58}, {"member": "Ce", "note": "In HSE06, r²SCAN, TASK and LAK it has a moment. In r²SCAN, TASK and LAK its own states pin the Fermi level, so its carriers are a rough estimate, which is very sensitive to its bonds and the k-mesh. In HSE06 a band edge isn't well defined.", "r²SCAN": 6.14}, {"member": "Lu", "r²SCAN": 3.4}, {"member": "Hf", "r²SCAN": 4.27}, {"member": "Ta", "note": "Another site or form lies close, and the other methods might prefer it.", "r²SCAN": 5.67}, {"member": "W", "note": "Another site or form lies close, and the other methods might prefer it. In HSE06, r²SCAN, TASK and LAK it has a moment. In TASK it mixes so much with the band that its mass is rough.", "r²SCAN": 3.97}, {"member": "Re", "note": "Another site or form lies close, and the other methods might prefer it. In HSE06, r²SCAN, TASK and LAK it has a moment. In r²SCAN and LAK a band edge isn't well defined. In HSE06 and TASK other states lie between the host's edges, so the cell's own gap is narrower.", "r²SCAN": 2.53}, {"member": "Tl", "r²SCAN": 4.19}, {"member": "Pb", "note": "In HSE06, r²SCAN, TASK and LAK it has a moment. In r²SCAN and LAK its carriers are neither clearly free nor clearly bound. In HSE06, r²SCAN, TASK and LAK a band edge isn't well defined.", "r²SCAN": 5.28}]}, {"quantity": "the scattering potential for electrons, in eV Å³", "methods_and_checks": ["Plane-wave PAW calculations in VASP 6.6.1 (our patched build) of ordered supercells with the undoped lattice, on r²SCAN's structures (with rVV10 in a layered host), with no spin–orbit coupling. Our own script unfolds their bands onto the host's. The array folds host states near the conduction edge onto each other, and the dopant's self-consistent potential mixes them. The scattering potential is the root-mean-square matrix element between those that first become nearly level, about 1.51 eV from the edge and 0.73 Å⁻¹ apart, times the cell's volume. Where a second band is nearly level at the same wavevector, the mean includes the element with it too, which may be zero by symmetry. In the Born approximation the rate of scattering between them goes as its square. It isn't a mobility, and says nothing of scattering between other states. It's left out where the dopant mixes them strongly with further levels. It hasn't been checked against measurements."], "members": [{"member": "B", "note": "Another site or form lies close, and the other methods might prefer it. In HSE06, r²SCAN, TASK and LAK a band edge isn't well defined.", "HSE06": 52.0, "r²SCAN": 48.0, "TASK": 54.0, "LAK": 50.0}, {"member": "Al", "HSE06": 33.0, "r²SCAN": 34.0, "TASK": 41.0, "LAK": 34.0}, {"member": "Si", "HSE06": 18.0, "r²SCAN": 18.0, "TASK": 21.0, "LAK": 18.0}, {"member": "P", "note": "Another site or form lies close, and the other methods might prefer it.", "HSE06": 12.0, "r²SCAN": 7.0, "TASK": 11.0, "LAK": 9.0}, {"member": "Sc", "HSE06": 57.0, "r²SCAN": 59.0, "TASK": 66.0, "LAK": 57.0}, {"member": "Ti", "note": "In TASK its own states pin the Fermi level, so its carriers are a rough estimate, which is very sensitive to its bonds and the k-mesh. In LAK it mixes so much with the band that its mass is rough.", "HSE06": 95.0, "LAK": 100.0}, {"member": "V", "note": "Another site or form lies close, and the other methods might prefer it. In HSE06, r²SCAN, TASK and LAK it has a moment. In HSE06, TASK and LAK other states lie between the host's edges, so the cell's own gap is narrower.", "HSE06": 73.0, "TASK": 62.0}, {"member": "Cr", "note": "In HSE06, r²SCAN, TASK and LAK it has a moment. In HSE06 a band edge isn't well defined. In r²SCAN, TASK and LAK other states lie between the host's edges, so the cell's own gap is narrower.", "HSE06": 56.0, "r²SCAN": 70.0, "TASK": 74.0, "LAK": 68.0}, {"member": "Mn", "note": "In HSE06, r²SCAN, TASK and LAK it has a moment. In r²SCAN and LAK a band edge isn't well defined. In HSE06 and TASK other states lie between the host's edges, so the cell's own gap is narrower.", "HSE06": 49.0, "r²SCAN": 52.0, "TASK": 55.0, "LAK": 51.0}, {"member": "Ge", "HSE06": 59.0, "r²SCAN": 53.0, "TASK": 67.0, "LAK": 52.0}, {"member": "Se", "note": "Another site or form lies close, and the other methods might prefer it. In HSE06, r²SCAN, TASK and LAK it has a moment. In HSE06, r²SCAN, TASK and LAK other states lie between the host's edges, so the cell's own gap is narrower.", "HSE06": 100.0, "r²SCAN": 110.0, "TASK": 110.0, "LAK": 100.0}, {"member": "Y", "HSE06": 51.0, "r²SCAN": 53.0, "TASK": 60.0, "LAK": 51.0}, {"member": "Zr", "HSE06": 50.0, "r²SCAN": 50.0, "TASK": 57.0, "LAK": 48.0}, {"member": "Nb", "note": "Another site or form lies close, and the other methods might prefer it. In HSE06, r²SCAN, TASK and LAK it has a moment.", "HSE06": 50.0, "r²SCAN": 52.0, "LAK": 51.0}, {"member": "Sn", "HSE06": 140.0, "r²SCAN": 120.0, "TASK": 160.0, "LAK": 110.0}, {"member": "La", "HSE06": 55.0, "r²SCAN": 55.0, "TASK": 60.0, "LAK": 54.0}, {"member": "Ce", "note": "In HSE06, r²SCAN, TASK and LAK it has a moment. In r²SCAN, TASK and LAK its own states pin the Fermi level, so its carriers are a rough estimate, which is very sensitive to its bonds and the k-mesh. In HSE06 a band edge isn't well defined.", "LAK": 77.0}, {"member": "Lu", "HSE06": 46.0, "r²SCAN": 48.0, "TASK": 54.0, "LAK": 45.0}, {"member": "Hf", "HSE06": 42.0, "r²SCAN": 43.0, "TASK": 48.0, "LAK": 40.0}, {"member": "Ta", "note": "Another site or form lies close, and the other methods might prefer it.", "HSE06": 57.0, "r²SCAN": 56.0, "TASK": 63.0, "LAK": 53.0}, {"member": "W", "note": "Another site or form lies close, and the other methods might prefer it. In HSE06, r²SCAN, TASK and LAK it has a moment. In TASK it mixes so much with the band that its mass is rough.", "HSE06": 51.0, "r²SCAN": 57.0}, {"member": "Re", "note": "Another site or form lies close, and the other methods might prefer it. In HSE06, r²SCAN, TASK and LAK it has a moment. In r²SCAN and LAK a band edge isn't well defined. In HSE06 and TASK other states lie between the host's edges, so the cell's own gap is narrower.", "HSE06": 47.0, "TASK": 45.0}, {"member": "Tl", "HSE06": 170.0, "r²SCAN": 170.0, "LAK": 190.0}], "agreement": {"margin": 10.0, "all methods": {"on_each_member's_sign": {"agree": 21, "disagree": 0, "too_close_to_tell": 1}, "on_each_pair's_order": {"agree": 123, "disagree": 1, "too_close_to_tell": 98}}, "LAK against HSE06": {"on_each_member's_sign": {"agree": 18, "disagree": 0, "too_close_to_tell": 1}, "on_each_pair's_order": {"agree": 106, "disagree": 0, "too_close_to_tell": 65}, "mean_difference": -0.579, "mean_absolute_difference_as_percent_of_the_mean_size": 7.8, "mean_absolute_difference_in_changes_between_members_as_percent_of_their_mean_size": 22.0}, "r²SCAN against HSE06": {"on_each_member's_sign": {"agree": 18, "disagree": 0, "too_close_to_tell": 1}, "on_each_pair's_order": {"agree": 95, "disagree": 0, "too_close_to_tell": 76}, "mean_difference": 0.368, "mean_absolute_difference_as_percent_of_the_mean_size": 6.9, "mean_absolute_difference_in_changes_between_members_as_percent_of_their_mean_size": 19.0}, "TASK against HSE06": {"on_each_member's_sign": {"agree": 18, "disagree": 0}, "on_each_pair's_order": {"agree": 82, "disagree": 1, "too_close_to_tell": 70}, "mean_difference": 6.17, "mean_absolute_difference_as_percent_of_the_mean_size": 13.9, "mean_absolute_difference_in_changes_between_members_as_percent_of_their_mean_size": 26.3}}}, {"quantity": "the Fermi level's depth into the conduction band, in eV", "methods_and_checks": ["Plane-wave PAW calculations in VASP 6.6.1 (our patched build) of ordered supercells with the undoped lattice, on r²SCAN's structures (with rVV10 in a layered host), with no spin–orbit coupling. Our own script unfolds their bands onto the host's. The rise of the absorption edge, or of the Fermi level over the valence edge, missed our check: for 10 donors in oxides and GaN, HSE06's was always above the measured one, by a median of 0.24 eV, or 82%, and the meta-GGAs' by 0.23 to 0.29 eV. It had the right order in 39 of the 41 pairs of one lab's samples that differ by over 0.05 eV. Between two shapes of cell, for 120 donors and acceptors in r²SCAN, the dopant's effect on the Fermi level differed by a median of 0.006 eV (2% of its depth), and for one in ten by over 0.04 eV (9%). Its effect on the mass differed by under 4% of the mass for nine in ten."], "members": [{"member": "Si", "HSE06": 1.359, "r²SCAN": 1.328, "TASK": 1.244, "LAK": 1.298}, {"member": "P", "note": "Another site or form lies close, and the other methods might prefer it.", "HSE06": 1.983, "r²SCAN": 1.867, "TASK": 1.793, "LAK": 1.838}, {"member": "Ti", "note": "In TASK its own states pin the Fermi level, so its carriers are a rough estimate, which is very sensitive to its bonds and the k-mesh. In LAK it mixes so much with the band that its mass is rough.", "HSE06": 1.275, "r²SCAN": 1.227, "TASK": 1.112, "LAK": 1.19}, {"member": "Ge", "HSE06": 1.373, "r²SCAN": 1.341, "TASK": 1.252, "LAK": 1.31}, {"member": "Zr", "HSE06": 1.321, "r²SCAN": 1.286, "TASK": 1.21, "LAK": 1.257}, {"member": "Nb", "note": "Another site or form lies close, and the other methods might prefer it. In HSE06, r²SCAN, TASK and LAK it has a moment.", "HSE06": 1.306, "r²SCAN": 1.268, "LAK": 1.235}, {"member": "Sn", "HSE06": 1.319, "r²SCAN": 1.296, "TASK": 1.177, "LAK": 1.266}, {"member": "Ce", "note": "In HSE06, r²SCAN, TASK and LAK it has a moment. In r²SCAN, TASK and LAK its own states pin the Fermi level, so its carriers are a rough estimate, which is very sensitive to its bonds and the k-mesh. In HSE06 a band edge isn't well defined.", "r²SCAN": 0.659, "TASK": 0.487, "LAK": 0.545}, {"member": "Hf", "HSE06": 1.333, "r²SCAN": 1.299, "TASK": 1.222, "LAK": 1.271}, {"member": "Ta", "note": "Another site or form lies close, and the other methods might prefer it.", "HSE06": 1.914, "r²SCAN": 1.8, "LAK": 1.77}, {"member": "W", "note": "Another site or form lies close, and the other methods might prefer it. In HSE06, r²SCAN, TASK and LAK it has a moment. In TASK it mixes so much with the band that its mass is rough.", "HSE06": 1.327, "r²SCAN": 1.293, "TASK": 1.181, "LAK": 1.26}], "agreement": {"margin": 0.03, "all methods": {"on_each_member's_sign": {"agree": 11, "disagree": 0}, "on_each_pair's_order": {"agree": 42, "disagree": 0, "too_close_to_tell": 13}}, "LAK against r²SCAN": {"on_each_member's_sign": {"agree": 11, "disagree": 0}, "on_each_pair's_order": {"agree": 44, "disagree": 0, "too_close_to_tell": 11}, "mean_difference": -0.0385, "mean_absolute_difference_as_percent_of_the_mean_size": 2.9, "mean_absolute_difference_in_changes_between_members_as_percent_of_their_mean_size": 5.6}, "HSE06 against r²SCAN": {"on_each_member's_sign": {"agree": 10, "disagree": 0}, "on_each_pair's_order": {"agree": 33, "disagree": 0, "too_close_to_tell": 12}, "mean_difference": 0.0505, "mean_absolute_difference_as_percent_of_the_mean_size": 3.6, "mean_absolute_difference_in_changes_between_members_as_percent_of_their_mean_size": 15.3}, "TASK against r²SCAN": {"on_each_member's_sign": {"agree": 9, "disagree": 0}, "on_each_pair's_order": {"agree": 27, "disagree": 0, "too_close_to_tell": 9}, "mean_difference": -0.102, "mean_absolute_difference_as_percent_of_the_mean_size": 7.9, "mean_absolute_difference_in_changes_between_members_as_percent_of_their_mean_size": 11.9}}}, {"quantity": "the electrons' optical mass, in free electron masses", "methods_and_checks": ["Plane-wave PAW calculations in VASP 6.6.1 (our patched build) of ordered supercells with the undoped lattice, on r²SCAN's structures (with rVV10 in a layered host), with no spin–orbit coupling. Our own script unfolds their bands onto the host's. The masses missed our check against measured plasma energies: for 10 pairs of host and dopant, HSE06's median error was 32%, and the meta-GGAs' 19 to 34%. In HSE06, Mo in In₂O₃ got no mass, and counts as a miss. P in Ge was within 1%, Sn in In₂O₃ about 10% too light, C in GaAs 45% too heavy, and Nb in SrTiO₃ 65% too light. Two labs' masses for Al in ZnO themselves differ by a factor of 1.8. Between two shapes of cell, for 120 donors and acceptors in r²SCAN, the dopant's effect on the Fermi level differed by a median of 0.006 eV (2% of its depth), and for one in ten by over 0.04 eV (9%). Its effect on the mass differed by under 4% of the mass for nine in ten."], "members": [{"member": "Si", "HSE06": 0.445, "r²SCAN": 0.468, "TASK": 0.477, "LAK": 0.468}, {"member": "P", "note": "Another site or form lies close, and the other methods might prefer it.", "HSE06": 0.602, "r²SCAN": 0.643, "TASK": 0.633, "LAK": 0.632}, {"member": "Ti", "note": "In TASK its own states pin the Fermi level, so its carriers are a rough estimate, which is very sensitive to its bonds and the k-mesh. In LAK it mixes so much with the band that its mass is rough.", "HSE06": 0.492, "r²SCAN": 0.556, "LAK": 0.592}, {"member": "Ge", "HSE06": 0.439, "r²SCAN": 0.462, "TASK": 0.468, "LAK": 0.461}, {"member": "Zr", "HSE06": 0.448, "r²SCAN": 0.471, "TASK": 0.479, "LAK": 0.472}, {"member": "Nb", "note": "Another site or form lies close, and the other methods might prefer it. In HSE06, r²SCAN, TASK and LAK it has a moment.", "HSE06": 0.46, "r²SCAN": 0.489, "LAK": 0.494}, {"member": "Sn", "HSE06": 0.446, "r²SCAN": 0.47, "TASK": 0.482, "LAK": 0.469}, {"member": "Ce", "note": "In HSE06, r²SCAN, TASK and LAK it has a moment. In r²SCAN, TASK and LAK its own states pin the Fermi level, so its carriers are a rough estimate, which is very sensitive to its bonds and the k-mesh. In HSE06 a band edge isn't well defined."}, {"member": "Hf", "HSE06": 0.447, "r²SCAN": 0.47, "TASK": 0.477, "LAK": 0.469}, {"member": "Ta", "note": "Another site or form lies close, and the other methods might prefer it.", "HSE06": 0.605, "r²SCAN": 0.647, "LAK": 0.639}, {"member": "W", "note": "Another site or form lies close, and the other methods might prefer it. In HSE06, r²SCAN, TASK and LAK it has a moment. In TASK it mixes so much with the band that its mass is rough.", "HSE06": 0.452, "r²SCAN": 0.481, "TASK": 0.574, "LAK": 0.483}], "agreement": {"margin": 0.05, "all methods": {"on_each_member's_sign": {"agree": 10, "disagree": 0}, "on_each_pair's_order": {"agree": 15, "disagree": 0, "too_close_to_tell": 30}}, "r²SCAN against HSE06": {"on_each_member's_sign": {"agree": 10, "disagree": 0}, "on_each_pair's_order": {"agree": 17, "disagree": 0, "too_close_to_tell": 28}, "mean_difference": 0.0321, "mean_absolute_difference_as_percent_of_the_mean_size": 6.6, "mean_absolute_difference_in_changes_between_members_as_percent_of_their_mean_size": 21.5}, "LAK against HSE06": {"on_each_member's_sign": {"agree": 10, "disagree": 0}, "on_each_pair's_order": {"agree": 15, "disagree": 0, "too_close_to_tell": 30}, "mean_difference": 0.0343, "mean_absolute_difference_as_percent_of_the_mean_size": 7.1, "mean_absolute_difference_in_changes_between_members_as_percent_of_their_mean_size": 30.4}, "TASK against HSE06": {"on_each_member's_sign": {"agree": 7, "disagree": 0}, "on_each_pair's_order": {"agree": 6, "disagree": 0, "too_close_to_tell": 15}, "mean_difference": 0.0444, "mean_absolute_difference_as_percent_of_the_mean_size": 9.5, "mean_absolute_difference_in_changes_between_members_as_percent_of_their_mean_size": null}}}, {"quantity": "the electrons' optical mass over that of the undoped host's rigid bands with as many, less one, in %", "methods_and_checks": ["Plane-wave PAW calculations in VASP 6.6.1 (our patched build) of ordered supercells with the undoped lattice, on r²SCAN's structures (with rVV10 in a layered host), with no spin–orbit coupling. Our own script unfolds their bands onto the host's. Between two shapes of cell, for 120 donors and acceptors in r²SCAN, the dopant's effect on the Fermi level differed by a median of 0.006 eV (2% of its depth), and for one in ten by over 0.04 eV (9%). Its effect on the mass differed by under 4% of the mass for nine in ten."], "members": [{"member": "Si", "HSE06": -2.0, "r²SCAN": 1.0, "TASK": 1.0, "LAK": 1.0}, {"member": "P", "note": "Another site or form lies close, and the other methods might prefer it.", "HSE06": -2.0, "r²SCAN": 1.0, "TASK": 0.0, "LAK": 1.0}, {"member": "Ti", "note": "In TASK its own states pin the Fermi level, so its carriers are a rough estimate, which is very sensitive to its bonds and the k-mesh. In LAK it mixes so much with the band that its mass is rough.", "HSE06": 8.0, "r²SCAN": 20.0, "LAK": 28.0}, {"member": "Ge", "HSE06": -3.0, "r²SCAN": -1.0, "TASK": -1.0, "LAK": -1.0}, {"member": "Zr", "HSE06": -1.0, "r²SCAN": 1.0, "TASK": 1.0, "LAK": 2.0}, {"member": "Nb", "note": "Another site or form lies close, and the other methods might prefer it. In HSE06, r²SCAN, TASK and LAK it has a moment.", "HSE06": 2.0, "r²SCAN": 5.0, "LAK": 7.0}, {"member": "Sn", "HSE06": -2.0, "r²SCAN": 1.0, "TASK": 2.0, "LAK": 1.0}, {"member": "Ce", "note": "In HSE06, r²SCAN, TASK and LAK it has a moment. In r²SCAN, TASK and LAK its own states pin the Fermi level, so its carriers are a rough estimate, which is very sensitive to its bonds and the k-mesh. In HSE06 a band edge isn't well defined."}, {"member": "Hf", "HSE06": -1.0, "r²SCAN": 1.0, "TASK": 1.0, "LAK": 1.0}, {"member": "Ta", "note": "Another site or form lies close, and the other methods might prefer it.", "HSE06": -2.0, "r²SCAN": 2.0, "LAK": 2.0}, {"member": "W", "note": "Another site or form lies close, and the other methods might prefer it. In HSE06, r²SCAN, TASK and LAK it has a moment. In TASK it mixes so much with the band that its mass is rough.", "HSE06": 0.0, "r²SCAN": 4.0, "TASK": 21.0, "LAK": 4.0}], "agreement": {"margin": 8.0, "all methods": {"on_each_member's_sign": {"agree": 0, "disagree": 0, "too_close_to_tell": 10}, "on_each_pair's_order": {"agree": 7, "disagree": 0, "too_close_to_tell": 38}}, "r²SCAN against HSE06": {"on_each_member's_sign": {"agree": 0, "disagree": 0, "too_close_to_tell": 10}, "on_each_pair's_order": {"agree": 7, "disagree": 0, "too_close_to_tell": 38}, "mean_difference": 3.8, "mean_absolute_difference_as_percent_of_the_mean_size": null, "mean_absolute_difference_in_changes_between_members_as_percent_of_their_mean_size": null}, "LAK against HSE06": {"on_each_member's_sign": {"agree": 0, "disagree": 0, "too_close_to_tell": 10}, "on_each_pair's_order": {"agree": 7, "disagree": 0, "too_close_to_tell": 38}, "mean_difference": 4.9, "mean_absolute_difference_as_percent_of_the_mean_size": null, "mean_absolute_difference_in_changes_between_members_as_percent_of_their_mean_size": null}, "TASK against HSE06": {"on_each_member's_sign": {"agree": 0, "disagree": 0, "too_close_to_tell": 7}, "on_each_pair's_order": {"agree": 0, "disagree": 0, "too_close_to_tell": 21}, "mean_difference": 5.14, "mean_absolute_difference_as_percent_of_the_mean_size": null, "mean_absolute_difference_in_changes_between_members_as_percent_of_their_mean_size": null}}}, {"quantity": "the rise of the vertical absorption edge with electrons, at the undoped lattice, in eV", "methods_and_checks": ["Plane-wave PAW calculations in VASP 6.6.1 (our patched build) of ordered supercells with the undoped lattice, on r²SCAN's structures (with rVV10 in a layered host), with no spin–orbit coupling. Our own script unfolds their bands onto the host's. None of these functionals has the carriers' dynamical screening, which narrows a real doped crystal's gap, and only the hybrid has part of their exchange. The rise of the absorption edge, or of the Fermi level over the valence edge, missed our check: for 10 donors in oxides and GaN, HSE06's was always above the measured one, by a median of 0.24 eV, or 82%, and the meta-GGAs' by 0.23 to 0.29 eV. It had the right order in 39 of the 41 pairs of one lab's samples that differ by over 0.05 eV."], "members": [{"member": "Si", "HSE06": 1.237, "r²SCAN": 1.342, "TASK": 1.235, "LAK": 1.321}, {"member": "P", "note": "Another site or form lies close, and the other methods might prefer it.", "HSE06": 1.681, "r²SCAN": 1.786, "TASK": 1.645, "LAK": 1.771}, {"member": "Ti", "note": "In TASK its own states pin the Fermi level, so its carriers are a rough estimate, which is very sensitive to its bonds and the k-mesh. In LAK it mixes so much with the band that its mass is rough.", "HSE06": 1.291, "r²SCAN": 1.381, "TASK": 1.231, "LAK": 1.354}, {"member": "Ge", "HSE06": 1.17, "r²SCAN": 1.269, "TASK": 1.138, "LAK": 1.253}, {"member": "Zr", "HSE06": 1.302, "r²SCAN": 1.408, "TASK": 1.307, "LAK": 1.394}, {"member": "Nb", "note": "Another site or form lies close, and the other methods might prefer it. In HSE06, r²SCAN, TASK and LAK it has a moment.", "HSE06": 1.282, "r²SCAN": 1.381, "LAK": 1.362}, {"member": "Sn", "HSE06": 1.04, "r²SCAN": 1.158, "TASK": 0.96, "LAK": 1.146}, {"member": "Ce", "note": "In HSE06, r²SCAN, TASK and LAK it has a moment. In r²SCAN, TASK and LAK its own states pin the Fermi level, so its carriers are a rough estimate, which is very sensitive to its bonds and the k-mesh. In HSE06 a band edge isn't well defined.", "r²SCAN": 0.768, "TASK": 0.56, "LAK": 0.658}, {"member": "Hf", "HSE06": 1.301, "r²SCAN": 1.401, "TASK": 1.299, "LAK": 1.386}, {"member": "Ta", "note": "Another site or form lies close, and the other methods might prefer it.", "HSE06": 1.779, "r²SCAN": 1.877, "LAK": 1.87}, {"member": "W", "note": "Another site or form lies close, and the other methods might prefer it. In HSE06, r²SCAN, TASK and LAK it has a moment. In TASK it mixes so much with the band that its mass is rough.", "HSE06": 1.259, "r²SCAN": 1.366, "TASK": 1.217, "LAK": 1.345}], "agreement": {"margin": 0.03, "all methods": {"on_each_member's_sign": {"agree": 11, "disagree": 0}, "on_each_pair's_order": {"agree": 45, "disagree": 0, "too_close_to_tell": 10}}, "LAK against r²SCAN": {"on_each_member's_sign": {"agree": 11, "disagree": 0}, "on_each_pair's_order": {"agree": 46, "disagree": 0, "too_close_to_tell": 9}, "mean_difference": -0.0252, "mean_absolute_difference_as_percent_of_the_mean_size": 1.8, "mean_absolute_difference_in_changes_between_members_as_percent_of_their_mean_size": 7.1}, "HSE06 against r²SCAN": {"on_each_member's_sign": {"agree": 10, "disagree": 0}, "on_each_pair's_order": {"agree": 36, "disagree": 0, "too_close_to_tell": 9}, "mean_difference": -0.103, "mean_absolute_difference_as_percent_of_the_mean_size": 7.1, "mean_absolute_difference_in_changes_between_members_as_percent_of_their_mean_size": 3.5}, "TASK against r²SCAN": {"on_each_member's_sign": {"agree": 9, "disagree": 0}, "on_each_pair's_order": {"agree": 30, "disagree": 0, "too_close_to_tell": 6}, "mean_difference": -0.143, "mean_absolute_difference_as_percent_of_the_mean_size": 10.8, "mean_absolute_difference_in_changes_between_members_as_percent_of_their_mean_size": 16.0}}}]}